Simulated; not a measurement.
{"formula": "CuInTe2", "space_group": "I-42d", "property": "surface energy and band edges", "of": {"face": "(0 0 1)", "terminations": ["2 Te, with CuIn at 1.55 Å beneath it as cut", "CuIn, with 2 Te at 1.55 Å beneath it as cut"]}, "method": {"name": "r²SCAN+rVV10 on a slab", "program": "dft"}, "notes": ["The cut breaks 5.2 Cu–Te (2.57 Å) and 5.2 In–Te (2.81 Å) bonds per nm², for the two new faces together.", "The slab's two sides differ, so its energy and stress are their means, and any pair of numbers is in the order of the terminations.", "The slab is bare and stoichiometric. A learned potential (PET-OMat) chose its cut.", "The values leave out spin–orbit coupling.", "The remaining notes are on the crystal's structure and ground state.", "The ground state's two gaps alone don't show whether spin–orbit coupling has inverted the bands.", "r²SCAN+rVV10 puts Cu's and Ag's filled d levels too high, so such a compound's gap is typically 0.6 to 1.1 eV too narrow, and can close.", "With spin–orbit coupling a gap in r²SCAN+rVV10 is usually too narrow, unless the bands are inverted, so it needn't be nearer the real one than the gap without."], "caution": "Some of these results are doubtful; see the notes after them.", "values": {"mean_surface_energy_J_per_m2": null, "ionisation_energy_eV": null, "electron_affinity_eV": null}, "structure": {"cell": {"a": 6.199, "c": 12.415}, "sites": [["Cu", "4a", 0, 0, 0], ["In", "4b", 0, 0, 0.5], ["Te", "8d", 0.2156, 0.25, 0.125]], "relaxed_in": "r²SCAN+rVV10", "starting_structure": "a measured one from the Crystallography Open Database", "slab": {"atoms": 32, "thickness_A": 24.8, "surface_cell": {"a": 6.2, "b": 6.2, "gamma": 90.0}}}, "ground_state": {"method": "r²SCAN+rVV10", "program": "dft", "energy_above_hull_meV_per_atom": 0, "magnetic_order": "none"}, "notes_on_the_results": {"notes": ["As cut, the slab has an electric field inside, from a polar cut or from charge that passes between its sides, and it wasn't relaxed. Another termination of this face needn't have one. Such a field tilts a slab's levels, and makes its energy depend on its thickness. So its figures are unreliable, and none is given as a value."], "on_the_method": {"known_error": "None applies, since it gives no value."}}, "run_times": {"this_property": ["The learned potential PET-OMat, first guess at the structure, which DFT may not use (8 atoms): 10 s on 4 vCPUs (AMD EPYC).", "The learned potential PET-OMat, screening and relaxations of candidate slabs, 3 runs (at most 128 atoms): from 64 s (1 face) to 3.2 min (13 faces) on 16 vCPUs, summing to 5.9 min.", "r²SCAN+rVV10 relaxation in a fixed cell, 6 runs (cell with vacuum): from 2.3 min (24 atoms, 12 k-points, 5 steps) to 16 min (64 atoms, 8 k-points, 5 steps) on 16 vCPUs, summing to 40 min.", "r²SCAN+rVV10 single point, 17 runs: from 27 s (8 atoms, 891 k-points) to 9.9 min (32 atoms, 81 k-points, cell with vacuum) on 16 vCPUs, summing to 52 min.", "r²SCAN+rVV10 single point, 3 runs (8 atoms): from 20 s (128 k-points) to 36 s (140 k-points) on 4 vCPUs (AMD EPYC), summing to 81 s.", "r²SCAN+rVV10 single point (64 atoms, 40 k-points, cell with vacuum): 18 min on 32 vCPUs (AMD EPYC).", "r²SCAN+rVV10 single point with band energies, 3 runs (cell with vacuum): from 4.7 min (40 atoms, 16 k-points, bands at 20 k-points) to 17 min (64 atoms, 15 k-points, bands at 17 k-points) on 16 vCPUs (AMD EPYC), summing to 27 min.", "r²SCAN+rVV10 single point with band energies (8 atoms, 75 k-points, bands at 1 k-point): 17 s on 4 vCPUs (AMD EPYC).", "HSE06 single point with band energies (8 atoms, 75 k-points, bands at 1 k-point): 1.8 min on 16 vCPUs (Intel Xeon).", "HSE06 single point, 2 runs (24 atoms, 9 k-points, cell with vacuum): 7.6 to 11 min each on 16 vCPUs (AMD EPYC).", "HSE06 single point (48 atoms, 6 k-points, cell with vacuum): 60 min on 32 vCPUs (Intel Xeon).", "Together these used 81 vCPU-hours.", "These runs were for 5 cuts of its faces together."]}}